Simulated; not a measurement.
{"formula": "Tl2TeI6", "space_group": "P2_1/c", "property": "relaxed structure and ground state", "method": {"name": "r²SCANh", "program": "dft", "in_general": "The crystal is relaxed with density functional theory in a plane-wave PAW code, using r²SCANh, a hybrid of r²SCAN with a tenth of exact exchange, with spin. DFT starts from a learned potential's guess (PET-MAD or PET-OMat) where that lies near the starting structure, and from the starting structure too where the guess goes far. A few collinear magnetic orders are tried wherever a moment survives, and the relaxation keeps the starting symmetry unless such an order lowers it. All this is at 0 K, for perfectly ordered crystals, without zero-point energy, spin–orbit coupling, a Hubbard U or long-range dispersion forces. Here r²SCAN relaxes each crystal first and searches its magnetic orders. r²SCANh then relaxes it again on a coarser k-mesh, and its energy is corrected to the usual mesh by the change that r²SCAN shows between the two. That leaves an error of about 2 meV per atom in an insulator, and up to 20 in a metal. Where both functionals give a crystal no moments and a gap of over 0.15 eV, and r²SCAN shows that the coarser mesh displaces its structure, that is corrected in the same way.", "caveats": ["Spin–orbit coupling, which is left out, may narrow this gap. In our tests on 202 insulators with thallium, pooled over methods from PBE and r²SCAN to hybrids and G₀W₀, it took 0.15 eV off the gap in the median, and up to 1.0."]}, "values": {"volume_Å3_per_atom": 42.39, "density_g_per_cm3": 5.65, "formation_energy_eV_per_atom": -0.453, "band_gap_eV": 2.31, "least_direct_gap_eV": 2.43, "magnetic_order": "none"}, "structure": {"cell": {"a": 7.862, "b": 8.571, "c": 13.704, "beta": 124.27}, "sites": [["Tl", "4e", 0.2842, 0.0971, 0.7522], ["Te", "2a", 0, 0, 0], ["I", "4e", 0.1621, 0.0106, 0.2534], ["I", "4e", 0.2259, 0.7047, 0.041], ["I", "4e", 0.3544, 0.1859, 0.045]], "relaxed_in": "r²SCANh", "starting_structure": "a measured one from the Crystallography Open Database", "before_relaxation": {"space_group": "P2_1/c", "cell": {"a": 7.765, "b": 8.174, "c": 13.756, "beta": 124.2}, "sites": [["Tl", "4e", 0.2902, 0.0815, 0.7551], ["Te", "2a", 0, 0, 0], ["I", "4e", 0.1817, 0.0024, 0.2526], ["I", "4e", 0.2366, 0.7084, 0.025], ["I", "4e", 0.3555, 0.1926, 0.0439]]}}, "measured": ["Measured at an unlisted temperature: a = 7.765 Å, b = 8.174 Å, c = 13.756 Å and β = 124.20° (Journal of Alloys and Compounds 367, 115, 2004; COD 1533514). The relaxed volume is 5.7% larger. In the measured cell, the relaxed fractional coordinates put every atom within 0.28 Å of its measured place."], "notes_on_the_results": {"notes": ["Relaxed Tl₂TeI₆: space group P2_1/c, 18 atoms in the primitive cell, 42.39 Å³ per atom, 5.65 g/cm³", "Neighbours: Tl has 8 I at 3.50 to 3.86 Å [1 more I at 4.49 Å]. Te has 6 I (2 at 2.95 and 4 at 2.96 Å) [TeI₆ octahedron]. I1 has 1 Te at 2.95 Å and 2 Tl at 3.50 and 3.59 Å. I2 has 1 Te at 2.96 Å and 3 Tl (1 at 3.67, 1 at 3.71 and 1 at 3.86 Å). I3 has 1 Te at 2.96 Å and 3 Tl (1 at 3.58, 1 at 3.69 and 1 at 3.81 Å).", "DFT ends in this structure both from the starting structure and from a learned potential's guess. Those two relaxations were in r²SCAN, from whose result r²SCANh went on.", "Formation energy: −0.453 eV per atom, from hcp Tl (space group P6_3/mmc), trigonal Te (space group P3_121) and solid I₂ (space group Cmce).", "Magnetism: no moments.", "r²SCAN had relaxed the crystal to 42.43 Å³ per atom.", "Band gap (r²SCANh): 2.31 eV, indirect, from a point near k = (0.06, 0.21, −0.17) to the zone-boundary point k = (0.5, 0, 0). The least direct gap is 2.43 eV, at the zone-boundary point k = (0.5, 0, 0). Spin–orbit coupling, which is left out, may narrow this gap. In our tests on 202 insulators with thallium, pooled over methods from PBE and r²SCAN to hybrids and G₀W₀, it took 0.15 eV off the gap in the median, and up to 1.0. On this structure r²SCAN's gap is 1.87 eV, and its least direct gap is 1.98 eV. Here k is in the reciprocal axes of the conventional cell."]}, "run_times": {"this_calculation": ["r²SCAN single point, 3 runs (18 atoms): from 11 s (8 k-points) to 58 s (18 k-points, spin-polarised) on 4 vCPUs (AMD EPYC), summing to 2.0 min.", "r²SCAN single point (18 atoms, 60 k-points): 19 s on 16 vCPUs (Intel Xeon).", "r²SCAN relaxation, 2 runs (18 atoms): 20 s (60 k-points, 2 steps) and 24 s (12 k-points, 6 steps) on 16 vCPUs.", "r²SCAN relaxation, 2 runs (18 atoms, 8 k-points): 24 s (3 steps) and 40 s (5 steps) on 4 vCPUs (AMD EPYC).", "r²SCANh relaxation (18 atoms, 8 k-points, 5 steps): 42 s on 32 vCPUs (AMD EPYC).", "r²SCAN single point with band energies, 2 runs (18 atoms, 12 k-points): 24 s (bands at 57 k-points) and 28 s (bands at 42 k-points) on 16 vCPUs.", "r²SCANh single point with band energies (18 atoms, 12 k-points, bands at 4 k-points): 41 s on 32 vCPUs (AMD EPYC).", "Together these used 87 vCPU-minutes."]}}